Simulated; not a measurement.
{"material": "PbBi₂Te₄ on HfS₃", "family": "stacked monolayers of unlike semiconductors", "design": {"first": "HfS3", "second": "PbBi2Te4"}, "what": "The band offsets of one monolayer on another. The barrier for an electron is the second sheet's conduction edge less the first's, and for a hole the first's valence edge less the second's. Where a sheet's two faces are of different elements, the one named last faces the other sheet. A polar sheet's free structure may be given either way up. No sheet's stability was tested. Structures are Cartesian, in Å.", "method": "The programs are VASP 6.6.1 (our patched build r9) and our DFT code, both without spin polarisation. Each free sheet is relaxed in r²SCAN+rVV10 in VASP, within its structure type, after a rough relaxation in PBEsol. Its band edges against the vacuum are from HSE06 in VASP, plus a shift by spin–orbit coupling. Its r²SCAN edges, which are given for comparison, are also VASP's, without the coupling. For HfS₃, the spin–orbit shift is from r²SCAN in VASP. For PbBi₂Te₄, the spin–orbit shift is the difference between HSE06's bands with and without the coupling, in our DFT code. That sheet's bands are then interpolated onto a finer k-mesh, with the help of r²SCAN's bands with the coupling, also from our DFT code. A slightly strained common cell gives the spacing, the binding and the dipole that joining makes, which is added to the offsets. The stack is relaxed in r²SCAN+rVV10 in VASP, with no dipole correction, and then in our DFT code, with a dipole correction, to forces of 0.03 eV/Å. Its binding and dipole are from single points in r²SCAN+rVV10 in our DFT code, with a dipole correction and without spin–orbit coupling. The common cell stands for a twisted or incommensurate stack, on which the spacing and binding depend. The sheets' mixing of states and screening of each other are left out, as are excitons, and an alloy is one ordered cell. The check against measurements used only VASP, with spin–orbit shifts from r²SCAN, so the steps in our DFT code are untested against measurement.", "check_against_measurements": {"summary": "No barrier for electrons was scored against a measurement in this family. Five between dichalcogenides of Mo, W or Pt were missed by 0.07 eV on average (Baranowski 2017, Li 2021, Catanzaro 2023, Zhao 2024, Zhang 2025). The one that was found for another sheet, from MoS₂ into BN, is converted from two measurements for holes that disagree (Xing 2020, Huberich 2026), and the calculation is 1.3 eV under their mean. The barrier for holes failed its check, mostly through doubtful measurements that it missed by up to 2.8 eV, as from WSe₂ into SnS₂ (Zribi 2019). It was 0.4 to 0.5 eV too small into BN from three dichalcogenides (Ulstrup 2019, Sushko 2020, Magorrian 2022), and 0.4 too large from MoSe₂ into PbI₂ (Xiao 2020). From WS₂ into GaS it is 0.97 eV, against 0.58 for stoichiometric GaS and 0.92 for a sulphur-poor film (Lu 2021). The least change below is a guess from those misses. No binding energy was checked.", "properties": {"barrier for electrons": {"bar": "unchecked", "least_change_taken_as_resolved": "0.6 eV"}}, "failed": {"barrier for holes": "an error in a change of 1.12 eV, against a bar of 0.35 and 1.07 for predicting no change, mostly through three doubtful measurements among nine"}}, "caution": "Some of these results are doubtful; see the notes after them.", "first": {"name": "HfS3", "formula": "HfS3", "structure_type": "chains of trigonal prisms, like ZrSe₃", "edges_against_the_facing_vacuum_eV": {"r2SCAN": {"valence": -6.212, "conduction": -4.74}, "HSE06": {"valence": -6.55, "conduction": -4.603}, "HSE06_with_spin_orbit_shift": {"valence": -6.542, "conduction": -4.604}}, "edges_in_this_cell's_zone": ["0.25 Å⁻¹ from Γ", "Γ"], "gap_eV": 1.937, "least_direct_gap_eV": 1.941, "vacuum_rise_from_far_to_facing_side_eV": 0.0, "before_relaxing": {"symbols": ["Hf", "Hf", "S", "S", "S", "S", "S", "S"], "cell": [[3.627681, 0.0, 0.0], [0.0, 5.182528, 0.0], [0.0, 0.0, 19.890601]], "positions": [[2.720761, 0.718521, 11.319666], [0.90692, 3.279243, 8.570935], [0.90692, 4.841576, 12.849191], [0.90692, 0.702165, 9.474437], [2.720761, 3.295599, 10.416165], [0.90692, 1.742153, 12.890601], [2.720761, 2.255611, 7.0], [2.720761, 4.338716, 7.041411]]}, "relaxed": {"symbols": ["Hf", "Hf", "S", "S", "S", "S", "S", "S"], "cell": [[3.589597, 0.0, 0.0], [0.0, 5.108571, 0.0], [0.0, 0.0, 19.871308]], "positions": [[2.692198, 0.693097, 11.312253], [0.897399, 3.247617, 8.559054], [0.897399, 4.76112, 12.862485], [0.897399, 0.693672, 9.459936], [2.692198, 3.247043, 10.411372], [0.897399, 1.72512, 12.871308], [2.692198, 2.215595, 7.0], [2.692198, 4.288166, 7.008822]]}}, "second": {"name": "PbBi2Te4", "formula": "PbBi2Te4", "structure_type": "seven planes, like GeBi₂Te₄", "edges_against_the_facing_vacuum_eV": {"r2SCAN": {"valence": -5.625, "conduction": -4.274}, "HSE06": {"valence": -5.757, "conduction": -4.276}, "HSE06_with_spin_orbit_shift": {"valence": -5.534, "conduction": -5.085}}, "edges_in_this_cell's_zone": ["0.12 Å⁻¹ from Γ", "Γ"], "gap_eV": 0.449, "least_direct_gap_eV": 0.602, "vacuum_rise_from_far_to_facing_side_eV": 0.0, "before_relaxing": {"symbols": ["Bi", "Te", "Te", "Pb", "Te", "Bi", "Te"], "cell": [[4.467684, -0.0, 0.0], [-2.233842, 3.869128, 0.0], [0.0, 0.0, 25.323528]], "positions": [[0.0, -0.0, 16.65275], [0.0, 2.579418, 14.619537], [2.233842, 1.289709, 18.323528], [2.233842, 1.289709, 12.661764], [0.0, 0.0, 10.703991], [0.0, 2.579418, 8.670778], [2.233842, 1.289709, 7.0]]}, "relaxed": {"symbols": ["Bi", "Te", "Te", "Pb", "Te", "Bi", "Te"], "cell": [[4.429005, 0.0, 0.0], [-2.214503, 3.835631, 0.0], [0.0, 0.0, 25.330709]], "positions": [[2.214503, 3.835631, 16.651741], [0.0, 2.557087, 14.618971], [2.214503, 1.278544, 18.330709], [2.214503, 1.278544, 12.665354], [4.429005, 0.0, 10.711737], [0.0, 2.557087, 8.678968], [2.214503, 1.278544, 7.0]]}}, "alignment": "type I, with both carriers lowest in PbBi₂Te₄", "barriers_from_first_into_second_eV": {"electron": -0.45, "hole": -1.038}, "stack": {"principal_strains": [[0.0244, -0.0089], [0.0092, -0.0227]], "spacing_A": 3.483, "rigid_binding_meV_per_A2": 14.56, "rise_of_second_sheet_by_the_dipole_eV": 0.031, "before_relaxing": {"symbols": ["Hf", "Hf", "S", "S", "S", "S", "S", "S", "Hf", "Hf", "S", "S", "S", "S", "S", "S", "Hf", "Hf", "S", "S", "S", "S", "S", "S", "Hf", "Hf", "S", "S", "S", "S", "S", "S", "Hf", "Hf", "S", "S", "S", "S", "S", "S", "Hf", "Hf", "S", "S", "S", "S", "S", "S", "Hf", "Hf", "S", "S", "S", "S", "S", "S", "Hf", "Hf", "S", "S", "S", "S", "S", "S", "Hf", "Hf", "S", "S", "S", "S", "S", "S", "Bi", "Te", "Te", "Pb", "Te", "Bi", "Te", "Bi", "Te", "Te", "Pb", "Te", "Bi", "Te", "Bi", "Te", "Te", "Pb", "Te", "Bi", "Te", "Bi", "Te", "Te", "Pb", "Te", "Bi", "Te", "Bi", "Te", "Te", "Pb", "Te", "Bi", "Te", "Bi", "Te", "Te", "Pb", "Te", "Bi", "Te", "Bi", "Te", "Te", "Pb", "Te", "Bi", "Te", "Bi", "Te", "Te", "Pb", "Te", "Bi", "Te", "Bi", "Te", "Te", "Pb", "Te", "Bi", "Te", "Bi", "Te", "Te", "Pb", "Te", "Bi", "Te"], "cell": [[11.818988, 0.0, 0.0], [5.18742, 14.176234, 0.0], [0.0, 0.0, 34.694017]], "positions": [[11.701378, 10.778632, 11.312253], [14.408153, 9.203278, 8.559054], [3.244071, 7.803293, 12.862485], [13.303039, 11.565669, 9.459936], [12.806493, 8.41624, 10.411372], [13.749355, 10.611583, 12.871308], [12.360176, 9.370326, 7.0], [13.256996, 7.453205, 7.008822], [8.498557, 9.203495, 11.312253], [11.205331, 7.628141, 8.559054], [11.860237, 6.228155, 12.862485], [10.100217, 9.990532, 9.459936], [9.603671, 6.841103, 10.411372], [10.546533, 9.036446, 12.871308], [9.157355, 7.795189, 7.0], [10.054174, 5.878068, 7.008822], [10.709079, 4.478083, 11.312253], [1.596866, 2.902729, 8.559054], [2.251771, 1.502744, 12.862485], [12.310739, 5.26512, 9.459936], [11.814194, 2.115691, 10.411372], [12.757056, 4.311034, 12.871308], [11.367877, 3.069778, 7.0], [0.445709, 1.152656, 7.008822], [5.295735, 7.628358, 11.312253], [8.002509, 6.053004, 8.559054], [8.657415, 4.653018, 12.862485], [6.897395, 8.415394, 9.459936], [6.400849, 5.265966, 10.411372], [7.343712, 7.461308, 12.871308], [5.954533, 6.220052, 7.0], [6.851352, 4.30293, 7.008822], [7.506258, 2.902946, 11.312253], [10.213032, 1.327592, 8.559054], [16.055357, 14.103841, 12.862485], [9.107918, 3.689983, 9.459936], [8.611372, 0.540554, 10.411372], [9.554234, 2.735897, 12.871308], [8.165056, 1.49464, 7.0], [14.249295, 13.753753, 7.008822], [13.911901, 6.05322, 11.312253], [4.799687, 4.477866, 8.559054], [5.454593, 3.077881, 12.862485], [3.694573, 6.840257, 9.459936], [3.198028, 3.690829, 10.411372], [4.14089, 5.886171, 12.871308], [2.751711, 4.644915, 7.0], [3.648531, 2.727793, 7.008822], [4.303436, 1.327809, 11.312253], [12.19763, 13.928689, 8.559054], [12.852536, 12.528704, 12.862485], [5.905096, 2.114846, 9.459936], [10.59597, 13.141652, 10.411372], [6.351412, 1.16076, 12.871308], [10.149654, 14.095738, 7.0], [11.046473, 12.178616, 7.008822], [6.288034, 13.928906, 11.312253], [8.994808, 12.353552, 8.559054], [9.649714, 10.953567, 12.862485], [2.702274, 0.539709, 9.459936], [7.393148, 11.566514, 10.411372], [8.336011, 13.761857, 12.871308], [6.946832, 12.5206, 7.0], [7.843651, 10.603479, 7.008822], [14.9042, 12.353769, 11.312253], [5.791986, 10.778415, 8.559054], [6.446892, 9.37843, 12.862485], [16.50586, 13.140806, 9.459936], [4.190327, 9.991377, 10.411372], [5.133189, 12.18672, 12.871308], [15.562998, 10.945463, 7.0], [4.64083, 9.028342, 7.008822], [10.513844, 8.675741, 18.042276], [13.050556, 9.148282, 20.075046], [11.378414, 11.038446, 16.363308], [11.378414, 11.038446, 22.028663], [9.706273, 12.928611, 23.98228], [13.050556, 9.148282, 26.015049], [11.378414, 11.038446, 27.694017], [6.30499, 10.093364, 18.042276], [8.841703, 10.565906, 20.075046], [7.169561, 12.45607, 16.363308], [7.169561, 12.45607, 22.028663], [0.31, 0.17, 23.98228], [8.841703, 10.565906, 26.015049], [7.169561, 12.45607, 27.694017], [7.112562, 5.840494, 18.042276], [9.649274, 6.313035, 20.075046], [7.977132, 8.203199, 16.363308], [7.977132, 8.203199, 22.028663], [6.304991, 10.093364, 23.98228], [9.649274, 6.313035, 26.015049], [7.977132, 8.203199, 27.694017], [7.920134, 1.587624, 18.042276], [10.456846, 2.060165, 20.075046], [8.784704, 3.950329, 16.363308], [8.784704, 3.950329, 22.028663], [7.112563, 5.840494, 23.98228], [10.456846, 2.060165, 26.015049], [8.784704, 3.950329, 27.694017], [2.903709, 7.258118, 18.042276], [5.440421, 7.730659, 20.075046], [3.768279, 9.620823, 16.363308], [3.768279, 9.620823, 22.028663], [13.915126, 11.510988, 23.98228], [5.440421, 7.730659, 26.015049], [3.768279, 9.620823, 27.694017], [3.711281, 3.005247, 18.042276], [6.247993, 3.477788, 20.075046], [4.575851, 5.367953, 16.363308], [4.575851, 5.367953, 22.028663], [2.90371, 7.258117, 23.98228], [6.247993, 3.477788, 26.015049], [4.575851, 5.367953, 27.694017], [9.706272, 12.928611, 18.042276], [12.242984, 13.401153, 20.075046], [5.383422, 1.115082, 16.363308], [5.383422, 1.115082, 22.028663], [3.711282, 3.005247, 23.98228], [12.242984, 13.401153, 26.015049], [5.383422, 1.115082, 27.694017], [11.321415, 4.422871, 18.042276], [2.03914, 4.895412, 20.075046], [12.185985, 6.785576, 16.363308], [12.185985, 6.785576, 22.028663], [10.513845, 8.675741, 23.98228], [2.03914, 4.895412, 26.015049], [12.185985, 6.785576, 27.694017], [0.309999, 0.17, 18.042276], [2.846711, 0.642542, 20.075046], [1.174569, 2.532706, 16.363308], [1.174569, 2.532706, 22.028663], [11.321416, 4.42287, 23.98228], [2.846711, 0.642542, 26.015049], [1.174569, 2.532706, 27.694017], [13.915125, 11.510988, 18.042276], [4.63285, 11.983529, 20.075046], [14.779695, 13.873693, 16.363308], [14.779695, 13.873693, 22.028663], [7.920135, 1.587623, 23.98228], [4.63285, 11.983529, 26.015049], [14.779695, 13.873693, 27.694017]]}, "relaxed": {"symbols": ["Hf", "Hf", "S", "S", "S", "S", "S", "S", "Hf", "Hf", "S", "S", "S", "S", "S", "S", "Hf", "Hf", "S", "S", "S", "S", "S", "S", "Hf", "Hf", "S", "S", "S", "S", "S", "S", "Hf", "Hf", "S", "S", "S", "S", "S", "S", "Hf", "Hf", "S", "S", "S", "S", "S", "S", "Hf", "Hf", "S", "S", "S", "S", "S", "S", "Hf", "Hf", "S", "S", "S", "S", "S", "S", "Hf", "Hf", "S", "S", "S", "S", "S", "S", "Bi", "Te", "Te", "Pb", "Te", "Bi", "Te", "Bi", "Te", "Te", "Pb", "Te", "Bi", "Te", "Bi", "Te", "Te", "Pb", "Te", "Bi", "Te", "Bi", "Te", "Te", "Pb", "Te", "Bi", "Te", "Bi", "Te", "Te", "Pb", "Te", "Bi", "Te", "Bi", "Te", "Te", "Pb", "Te", "Bi", "Te", "Bi", "Te", "Te", "Pb", "Te", "Bi", "Te", "Bi", "Te", "Te", "Pb", "Te", "Bi", "Te", "Bi", "Te", "Te", "Pb", "Te", "Bi", "Te", "Bi", "Te", "Te", "Pb", "Te", "Bi", "Te"], "cell": [[11.818988, 0.0, 0.0], [5.18742, 14.176234, 0.0], [0.0, 0.0, 34.736782]], "positions": [[11.745495, 10.775499, 11.316666], [14.453994, 9.207745, 8.572122], [3.28188, 7.725081, 12.888639], [13.349204, 11.565158, 9.460767], [12.852296, 8.416474, 10.424172], [13.809206, 10.616391, 12.868002], [12.392732, 9.359661, 7.011169], [13.314554, 7.492112, 7.004715], [8.541348, 9.194975, 11.305021], [11.252333, 7.63122, 8.564167], [11.870293, 6.213923, 12.78457], [10.149261, 9.987342, 9.456567], [9.64886, 6.838235, 10.409797], [10.592268, 9.060091, 12.895436], [9.192213, 7.780034, 6.999407], [10.114505, 5.912477, 6.998523], [10.761509, 4.46637, 11.269584], [1.648315, 2.894192, 8.556714], [2.296781, 1.485297, 12.842678], [12.359631, 5.257626, 9.415956], [11.86991, 2.110407, 10.416996], [12.815567, 4.361074, 12.869012], [11.40485, 3.033132, 6.996483], [0.508049, 1.165534, 7.004747], [5.332501, 7.630312, 11.284127], [8.049993, 6.053357, 8.554509], [8.698591, 4.640427, 12.805978], [6.945079, 8.417588, 9.439678], [6.448084, 5.262614, 10.403668], [7.387374, 7.455181, 12.830824], [5.987226, 6.200263, 6.99501], [6.910198, 4.33284, 6.991365], [7.560293, 2.9047, 11.279584], [10.265693, 1.318617, 8.565464], [16.110027, 14.096486, 12.841131], [9.157764, 3.682899, 9.418497], [8.666677, 0.537654, 10.423993], [9.611916, 2.770428, 12.860432], [8.201313, 1.460715, 7.008275], [14.309653, 13.769099, 7.011726], [13.95354, 6.051074, 11.269539], [4.847919, 4.47471, 8.552828], [5.514491, 3.029181, 12.883662], [3.739492, 6.846199, 9.423062], [3.247631, 3.68589, 10.40898], [4.212739, 5.865895, 12.775371], [2.785811, 4.616053, 6.99373], [3.709231, 2.748834, 6.994805], [4.362527, 1.330484, 11.291465], [12.248985, 13.921827, 8.57496], [12.900671, 12.490353, 12.89224], [5.954483, 2.115231, 9.430074], [10.648297, 13.137739, 10.432618], [6.441192, 1.16605, 12.814286], [10.185775, 14.065722, 7.016901], [11.106265, 12.197866, 7.018501], [6.349992, 13.921085, 11.301497], [9.045319, 12.347911, 8.580562], [9.67364, 10.928831, 12.862307], [2.755799, 0.53317, 9.443408], [7.44134, 11.560607, 10.436924], [8.416109, 13.799844, 12.873332], [6.983719, 12.495942, 7.018609], [7.903952, 10.627933, 7.021025], [14.954276, 12.35302, 11.312177], [5.839687, 10.777531, 8.578473], [6.486465, 9.332129, 12.877229], [16.557059, 13.134106, 9.454057], [4.235132, 9.989798, 10.434427], [5.185314, 12.216239, 12.890393], [15.596386, 10.93199, 7.018457], [4.698105, 9.064026, 7.012189], [10.550288, 8.707491, 18.040902], [13.042245, 9.163549, 20.08225], [11.424129, 11.060494, 16.32326], [11.327634, 11.037184, 22.042333], [9.622899, 12.921207, 24.011678], [12.930237, 9.133388, 26.064585], [11.239643, 11.017085, 27.753927], [6.327828, 10.122237, 18.015103], [8.824644, 10.579387, 20.074847], [7.202784, 12.478637, 16.30286], [7.114231, 12.456011, 22.03938], [0.224631, 0.163624, 24.00751], [8.721749, 10.549311, 26.063819], [7.0294, 12.435829, 27.750433], [7.139121, 5.869738, 18.047612], [9.634561, 6.329163, 20.085563], [8.043443, 8.240132, 16.351906], [7.932068, 8.210652, 22.04825], [6.227201, 10.090544, 24.020283], [9.529963, 6.29682, 26.061438], [7.839809, 8.178591, 27.75244], [7.925935, 1.600844, 18.036292], [10.429734, 2.062929, 20.060984], [8.818928, 3.978282, 16.373469], [8.735621, 3.951247, 22.041573], [7.035131, 5.834431, 24.013339], [10.332946, 2.042261, 26.055908], [8.641532, 3.924142, 27.746851], [2.943383, 7.291453, 18.02999], [5.428647, 7.755373, 20.084539], [3.825874, 9.655209, 16.312949], [3.721671, 9.629918, 22.046446], [13.833477, 11.506049, 24.018767], [5.320928, 7.714954, 26.062116], [3.631826, 9.598105, 27.75306], [3.718055, 3.0241, 18.030365], [6.219559, 3.488941, 20.06845], [4.629081, 5.398087, 16.353357], [4.52922, 5.377932, 22.047345], [2.827238, 7.255635, 24.018682], [6.126419, 3.458959, 26.056664], [4.435434, 5.342104, 27.747326], [9.713204, 12.942829, 18.007704], [12.213999, 13.399996, 20.063304], [5.394734, 1.142472, 16.336929], [5.327726, 1.110547, 22.037729], [3.627967, 2.998628, 24.004933], [12.119955, 13.3838, 26.059825], [5.238533, 1.092574, 27.746165], [11.351399, 4.448019, 18.044603], [2.021333, 4.916187, 20.07802], [12.24672, 6.82376, 16.354695], [12.14226, 6.794232, 22.047353], [10.436467, 8.670983, 24.022969], [1.918271, 4.878468, 26.058365], [12.04765, 6.759377, 27.750781], [0.319534, 0.185872, 18.003454], [2.815571, 0.647547, 20.056459], [1.191923, 2.5656, 16.332411], [1.121863, 2.534261, 22.040216], [11.239911, 4.416124, 24.009569], [2.722571, 0.624153, 26.055991], [1.030593, 2.50813, 27.744566], [13.94012, 11.531133, 18.009551], [4.610502, 11.996041, 20.067545], [14.792407, 13.901588, 16.31821], [14.722528, 13.869083, 22.036524], [7.833458, 1.57886, 24.006808], [4.510542, 11.967072, 26.062329], [14.636713, 13.852498, 27.748709]]}}, "notes_on_the_results": {"warnings": ["One barrier is too near zero for this method to settle the type of alignment."]}, "run_times": ["HSE06 bands of a free sheet in our DFT code, on 12×12 k-points (7 atoms): 84 s on 16 vCPUs (Intel Xeon).", "HSE06 bands of a free sheet with spin–orbit coupling in our DFT code, on 12×12 k-points (7 atoms): 1,118 s on 16 vCPUs (Intel Xeon).", "r²SCAN bands of a free sheet with spin–orbit coupling in our DFT code, on 24×24 k-points (7 atoms): 52 s on 16 vCPUs (Intel Xeon).", "relaxation in r²SCAN+rVV10, in our DFT code (142 atoms): 110 s on 32 vCPUs (AMD EPYC).", "single point in r²SCAN+rVV10, in our DFT code (142 atoms): 55 s on 32 vCPUs (AMD EPYC).", "single point in r²SCAN+rVV10, in our DFT code, 2 runs (70 to 72 atoms): 47 to 62 s each on 16 vCPUs (AMD EPYC)."]}